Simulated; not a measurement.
{"formula": "SrNi2S4", "space_group": "P2_1/m", "property": "refractive index and optical absorption", "method": {"name": "r²SCAN by independent particles, moved to HSE06's gap, without excitons, local fields, phonons or spin–orbit coupling", "program": "dft"}, "notes": ["The onsets share the error of HSE06's gap. In our tests on eight compounds of Cr, Fe, Co or Ni without moments, HSE06's gap was always wider than the measured one, by 0.5 to 2.3 eV, about as much as it lay above plain r²SCAN's.", "Coordinates of k are in the reciprocal axes of the conventional cell."], "caution": "Some of these results are doubtful; see the notes after them.", "values": {"refractive_index_at_long_wavelengths": 2.9, "electronic_permittivity": 8.42, "refractive_index_at_589_nm": 3.59, "refractive_index_at_589_nm_by_polarisation": {"at 4° from c": 3.19, "along b": 3.41, "nearly perpendicular to the bc plane": 4.11}, "birefringence_at_long_wavelengths": 0.303, "birefringence_at_589_nm": 0.924, "abbe_number": null, "onset_of_direct_absorption_at_1_per_μm_eV": 1.98, "onset_above_band_gap_eV": 0.12, "onset_of_direct_absorption_at_10_per_μm_eV": 2.27, "direct_absorption_at_589_nm_per_μm": 4.9, "efficiency_of_an_ideal_solar_cell_0.5_μm_thick_by_direct_absorption_percent": 21.8}, "structure": {"cell": {"a": 6.291, "b": 6.437, "c": 6.968, "beta": 107.98}, "sites": [["Sr", "2e", 0.2984, 0.25, 0.5007], ["Ni", "2a", 0, 0, 0], ["Ni", "2e", 0.5159, 0.25, 0.0066], ["S", "2e", 0.0369, 0.25, 0.7966], ["S", "2e", 0.8018, 0.25, 0.5048], ["S", "4f", 0.3636, 0.0065, 0.1384]], "relaxed_in": "r²SCAN", "starting_structure": "a guess, made by putting other elements into a known structure and scaling its cell"}, "ground_state": {"method": "r²SCAN", "program": "dft", "energy_above_hull_meV_per_atom": 86, "magnetic_order": "none"}, "notes_on_the_results": {"notes": ["The shift to HSE06's gap, of 1.18 eV, is probably set by d or f levels. It would then be false for the other transitions, and this spectrum far from the real one.", "Every transition is moved up by 1.18 eV, which makes the least direct gap 1.94 eV, as in HSE06. The band gap in HSE06 is 1.86 eV, and without phonons nothing is absorbed between the two.", "The transition across r²SCAN's least direct gap, at the zone-boundary point k = (0.5, 0, −0.5), is forbidden or nearly so: its Kane energy 2|p|²/m is under 0.01 eV. The first transition at that point whose mean Kane energy is 1 eV or more lies 1.00 eV higher.", "Some polarisation reaches 1 per μm at 1.96 eV, and at 2.07 eV all of them do, a spread of 0.12 eV. The first polarisation lies at 23° from a and the last along b, 90° apart.", "Up to 9 eV, the mean ε₂, smoothed, has peaks of 11 at 3.1 eV and 7.2 at 7.3 eV.", "Light of 589 nm lies above the direct gap, so the index there is the real part of a complex one, which we haven't tested and which can change fast with the wavelength. The mean index rises by 0.3390 from 656 to 486 nm, for an Abbe number of 7.6, which doesn't count, since the crystal absorbs at or near those wavelengths.", "Sunlight (AM1.5G) offers 18.0 mA/cm² above the band gap of 1.86 eV, of which a film 500 nm thick on a mirror, with no reflection at its front, absorbs 15.2 by direct transitions. With only the radiative loss of a perfect absorber with that gap, a film's efficiency would be 21.8%. That is as uncertain as the absorption near the edge.", "The shift exceeds the gap that it corrects, so the strength of the absorption near the edge is uncertain.", "The remaining notes are on the crystal's structure and ground state.", "At its size, the gap in r²SCAN is typically 20 to 40% too narrow, by our tests, and can be under half the real one."], "on_the_method": {"known_error": "In our test on pyrite, in which so large a shift was set by d levels, this method put the edge of absorption over 1 eV too high."}}, "run_times": {"this_property": ["HSE06 single point with band energies (14 atoms, 60 k-points, bands at 6 k-points): 36 s on 16 vCPUs (AMD EPYC).", "r²SCAN single point with independent-particle optics, 2 runs (14 atoms, 120 k-points): 44 s (1 k-point for the optics, 50 empty bands) and 15 min (83 empty bands) on 4 vCPUs (AMD EPYC).", "Together these used 71 vCPU-minutes."]}}